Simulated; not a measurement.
{"formula": "Sr2Pd3AgAl4", "space_group": "P-4m2", "property": "optical response and colour of a metal", "method": {"name": "r²SCAN", "program": "dft", "known_error": "In our tests on 21 metals, its reflectance near 633 nm missed the measured one by 4 percentage points in the median, but by 19 to 28 in copper, TiN and AuAl₂, and in an earlier test by 38 in VN."}, "notes": ["The spectrum is that of independent particles, without local fields or spin–orbit coupling. The free electrons' damping isn't calculated, but taken as 0.1 eV. The transitions between bands are smeared by 0.1 eV, and their lifetimes, which would smooth peaks and dips, are left out.", "A reflectance is a flat surface's at normal incidence, and the colour is that of its mirror reflection in daylight. They and ε are means over polarisations. The film is free-standing and has that mean ε, and the sunlight is AM1.5G. The sphere is far smaller than the wavelength, and a value for a range is a mean over photon energy.", "The lowest plasmon is taken as the first energy at which ε₁ rises through zero with an ε₂ under 2, or under 5 if that zero is sharp. The strongest peak of energy loss can lie far higher. Over 8 eV ε₁ often grazes zero, so the plasmon can be many eV wide, and another zero could have counted. Its energy hasn't been tested against measurement."], "structure": {"cell": {"a": 4.503, "c": 10.114}, "sites": [["Sr", "2g", 0, 0.5, 0.247], ["Pd", "1a", 0, 0, 0], ["Pd", "2g", 0, 0.5, 0.6239], ["Ag", "1b", 0.5, 0.5, 0], ["Al", "1c", 0.5, 0.5, 0.5], ["Al", "1d", 0, 0, 0.5], ["Al", "2g", 0, 0.5, 0.8754]], "relaxed_in": "r²SCAN", "starting_structure": "a calculated one from the Alexandria database"}, "values": {"unscreened_plasma_energy_of_free_electrons_eV": 4.83, "least_unscreened_plasma_energy_over_polarisations_eV": 3.93, "polarisation_of_plasmon_and_onset": "across c", "lowest_plasmon_eV": 11.3, "interband_onset_eV": null, "reflectance_percent": {"450 nm": 65, "550 nm": 73, "633 nm": 71, "650 nm": 71}, "permittivity_at_633_nm": {"ε1": -13, "ε2": 12}, "interband_ε2": {"0.5 eV": 108, "0.75 eV": 56, "1 eV": 34, "1.25 eV": 25, "1.5 eV": 17, "2 eV": 12, "3 eV": 4.0, "5 eV": 4.6}, "plasmonic_quality_−ε1/ε2_at_633_nm": 1.0, "colour_CIELAB": {"L*": 88, "a*": -2, "b*": 7, "C*": 7}, "sunlight_absorbed_by_an_opaque_piece_percent": 26, "daylight_through_a_10_nm_film_percent": 38, "width_of_hyperbolic_range_eV": 0.0, "absorption_of_a_small_sphere_in_water_um2_per_um3": {"400 to 700 nm": 35, "700 to 1350 nm": 3.9}, "mean_interband_ε2_from_800_to_2500_nm": 42}, "ground_state": {"method": "r²SCAN", "program": "dft", "energy_above_hull_meV_per_atom": 62, "magnetic_order": "none"}, "notes_on_the_results": {"notes": ["The free electrons' plasma energy is 4.83 eV (5.2 across c and 3.9 along c). The plasmon is given for light polarised across c, where the crystal conducts best. That polarisation's ε₁ first rises through zero at 4.31 eV, but with an ε₂ of 3.9 that is too damped to count as a plasmon. With such a loss a zero counts only if its width is under a fifth of its energy, and this one's width is 4.24 eV. The lowest zero that is sharp, or has little loss, is the plasmon at 11.30 eV.", "For light polarised across c, the ε₂ of the transitions between bands is already over 1 at 0.3 eV, the lowest energy that is looked at, so no onset is given. A clear window, in which it stays under 1 just above the plasmon, is looked for only where the plasmon lies under 5 eV.", "At 633 nm, by axis, ε is −11 + 13i across c and −16 + 11i along c. Depending on the polarisation, it reflects 68% across c and 78% along c, a contrast of 10 points.", "Between 0.5 and 5 eV, a small sphere of it in water absorbs with its most prominent peak at 3.96 eV, where its cross-section for each volume is 79 μm² per μm³ and ε is −1.4 + 3.9i for the polarisation that absorbs most. The sphere's plasmon needs ε₁ near −3.5 and a small ε₂.", "From 4.31 eV to 5.07 eV, ε₁ is negative for one polarisation and positive for another, and that is the widest of several such stretches. But to count as hyperbolic it has to be larger in size than ε₂ in both, and no such range is 0.05 eV wide. Within that stretch it comes nearest at 4.96 eV, where ε is 0.23 + 4.7i across c and −0.23 + 4.5i along c."]}, "run_times": {"this_property": ["r²SCAN single point with independent-particle optics (10 atoms, 294 k-points, 147-point k-mesh for the optics, 141 bands, k·p interpolation between the k-points): 81 s on 4 vCPUs (AMD EPYC)."]}}